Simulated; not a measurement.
{"material": "SrAu2", "space_group": "Imma (74)", "method": "Plane-wave PAW DFT in our DFT code, on a perfect, fully ordered crystal, which may really be disordered, or stable only at another pressure or temperature. The main method, r²SCAN, relaxed it at 0 K within its space group, and searched its primitive cell for a lower electronic or magnetic state. Its Fermi surface is in r²SCAN, PBEsol, LAK (the meta-GGA of Lebeda, Aschebrock and Kümmel), HSE06 and r²SCAN with spin–orbit coupling, all from that structure and any moments, with no further search. Spin–orbit coupling is left out unless it's named. The interpolated bands were cut into sheets at a row of energies, for a thermal mean at 295 K, and Chambers's formula was summed over the electrons' semiclassical orbits on them, without magnetic breakdown. Except in any section on phonons, the scattering isn't calculated. Every state is assumed to have either the same mean free path λ or the same relaxation time, whose size then cancels from the weak-field Hall coefficient. In r²SCAN, PBEsol, HSE06 and r²SCAN with spin–orbit coupling the sheets are the program's coarser ones, since the run with the usual ones failed. The Hall tensors for assumed scattering in r²SCAN, PBEsol, HSE06 and r²SCAN with spin–orbit coupling, at 295 K, and any bands' parts of them, come instead from further runs, in which our own code summed the weak-field limit of Chambers's formula over the sheets' triangles, with no orbits. Those sheets were cut at the usual accuracy, though in PBEsol, HSE06 and r²SCAN with spin–orbit coupling without the program's optional refinement.", "definitions": "The Hall tensor R is that of E = (R B) × J, and is negative for electrons. Its mean is a third of its trace. The Hall density is 1/|eR|, from that mean, and counts the carriers only for a single round pocket. ρλ is the resistivity times an equal path, and its mean is that of the mean conductivity. The Hall mobility is the size of the mean R over the mean resistivity, so in an anisotropic metal it mixes directions. It's left out where the anisotropy is extreme, or puts it above the mobility for every choice of axes. The ballistic conductance is per area of the named plane. x lies along a, y in the plane of a and b, and z at right angles to both.", "tests": "Our tests, as shares of a Hall tensor's largest component (or of 0.5e-10 m³/C, if that is more), for assumed scattering: in the main method, finer meshes and sheets moved about 4,000 metals' tensors at 0 K by a median 0.3%, about one in 100 by over 10%, and the worst by 56%. Our own sum over the triangles stands in for the orbits where the usual sheets failed, where ρλ differs over tenfold between directions, or where the tensors at 0 and 295 K lie very far apart. In PBEsol, VASP with BoltzTraP2 repeated 131 cells of up to 8 atoms within a median 2.5% for equal paths and 5% for equal times, though a tenth were over about 20% off, and the worst 73%. The finer settings moved the mean transverse magnetoresistance at 100 T nm by a median 0.3% of itself and up to 20%, where it's over 0.001%. HSE06's k-mesh is twice as coarse as the others', and neither it nor the phonons' meshes were tested.", "lab_check": "Our Hall coefficients missed their lab check, which was fixed beforehand for equal paths. In 15 nonmagnetic compounds at room temperature, two of them silicides and none an aluminide, the main method's differed from the measured ones by a median 59%, with one sign wrong, and 5 of 14 elements' signs were wrong too. For equal times the compounds' differed by 57%, with no sign wrong. With the phonons' own scattering they differed by 39%, with no sign wrong, in the 14 that gave a value. Most of the measurements are of films or were read off figures, and three doubtful ones were left out. Other studies of three of our worst misses, which we looked for only afterwards, differ from those used by up to tenfold and lie nearer to ours, so these figures may overstate our errors up to twofold.", "series": ["The Au–Sr system: Hall coefficients", "Crystals in Imma with 2 Sr and 4 X in the primitive cell: Hall coefficients"], "with_the_phonons'_scattering": "Its phonons weren't calculated, so its stability is unchecked too.", "Hall_coefficient_at_295_K_for_assumed_scattering_1e-10_m3_C": {"r²SCAN": {"equal_mean_free_paths": {"field along a": -3.42, "field along b": -1.59, "field along c": -3.89, "mean": -2.97}, "equal_relaxation_times": {"field along a": -3.42, "field along b": -0.311, "field along c": -2.66, "mean": -2.13}}, "PBEsol": {"equal_mean_free_paths": {"field along a": -3.82, "field along b": -1.98, "field along c": -3.58, "mean": -3.12}, "equal_relaxation_times": {"field along a": -3.68, "field along b": -1.13, "field along c": -2.64, "mean": -2.48}}, "LAK": {"equal_mean_free_paths": {"field along a": -3.96, "field along b": -1.82, "field along c": -4.23, "mean": -3.34}, "equal_relaxation_times": {"field along a": -3.46, "field along b": 0.097, "field along c": -2.84, "mean": -2.07}}, "HSE06": {"equal_mean_free_paths": {"field along a": -3.76, "field along b": -1.94, "field along c": -3.6, "mean": -3.1}, "equal_relaxation_times": {"field along a": -3.64, "field along b": -0.703, "field along c": -2.44, "mean": -2.26}}, "r²SCAN with spin–orbit coupling": {"equal_mean_free_paths": {"field along a": -3.79, "field along b": -1.46, "field along c": -4.0, "mean": -3.08}, "equal_relaxation_times": {"field along a": -3.73, "field along b": -0.436, "field along c": -2.85, "mean": -2.34}}}, "its_mean_for_equal_paths": {"sign": "All 5 methods with a value have it negative, though they share that assumption.", "range_across_methods_1e-10_m3_C": 0.37, "as_percent_of_their_mean_size": 12.0}, "from_that_mean": {"r²SCAN": {"sign": "as of electrons", "Hall_density_1e22_per_cm3": 2.1, "Hall_density_per_atom": 0.52, "Hall_mobility_for_each_nm_of_path_cm2_V_s": 1.51}, "PBEsol": {"sign": "as of electrons", "Hall_density_1e22_per_cm3": 2.0, "Hall_density_per_atom": 0.494, "Hall_mobility_for_each_nm_of_path_cm2_V_s": 1.64}, "LAK": {"sign": "as of electrons", "Hall_density_1e22_per_cm3": 1.87, "Hall_density_per_atom": 0.462, "Hall_mobility_for_each_nm_of_path_cm2_V_s": 1.62}, "HSE06": {"sign": "as of electrons", "Hall_density_1e22_per_cm3": 2.01, "Hall_density_per_atom": 0.498, "Hall_mobility_for_each_nm_of_path_cm2_V_s": 1.64}, "r²SCAN with spin–orbit coupling": {"sign": "as of electrons", "Hall_density_1e22_per_cm3": 2.03, "Hall_density_per_atom": 0.501, "Hall_mobility_for_each_nm_of_path_cm2_V_s": 1.56}}, "by_band_in_r²SCAN_for_equal_paths": {"about": "The bands near the Fermi level, upwards in energy, but for those with next to no part. Two that a screw axis sticks together on a face of the zone count as one.", "bands": [{"percent_of_the_conductivity": 42.1, "part_of_the_mean_Hall_coefficient_1e-10_m3_C": 3.79}, {"percent_of_the_conductivity": 53.1, "part_of_the_mean_Hall_coefficient_1e-10_m3_C": -5.36}, {"percent_of_the_conductivity": 4.7, "part_of_the_mean_Hall_coefficient_1e-10_m3_C": -1.39}]}, "magnetoresistance": {"about": "The rise of the resistivity in a field, in % and to no finer than 0.001, for equal paths. It depends only on the field times the path. A mean is over fields and currents along x, y and z. These values have no lab check.", "transverse_mean": {"r²SCAN": {"100 T nm": 2.1, "1000 T nm": 47.0}, "PBEsol": {"100 T nm": 2.1, "1000 T nm": 48.0}, "LAK": {"100 T nm": 2.1, "1000 T nm": 47.0}, "HSE06": {"100 T nm": 2.2, "1000 T nm": 49.0}, "r²SCAN with spin–orbit coupling": {"100 T nm": 1.9, "1000 T nm": 46.0}}, "longitudinal_mean": {"r²SCAN": {"100 T nm": 0.94, "1000 T nm": 15.0}, "PBEsol": {"100 T nm": 0.98, "1000 T nm": 16.0}, "LAK": {"100 T nm": 0.97, "1000 T nm": 15.0}, "HSE06": {"100 T nm": 0.99, "1000 T nm": 16.0}, "r²SCAN with spin–orbit coupling": {"100 T nm": 0.72, "1000 T nm": 14.0}}, "in_r²SCAN_at_100_T_nm": {"field along x": {"current along x": 0.61, "current along y": 1.7, "current along z": 2.0}, "field along y": {"current along x": 1.7, "current along y": 1.3, "current along z": 2.6}, "field along z": {"current along x": 2.3, "current along y": 2.3, "current along z": 0.93}}}, "Fermi_surface": {"r²SCAN": {"rho_lambda_1e-16_ohm_m2": {"along a": 16.3, "along b": 27.7, "along c": 17.9, "mean": 19.6}, "mean_speed_1e5_m_s": 8.9, "ballistic_conductance_1e15_S_m2": {"(001)": 0.396, "(100)": 0.412, "(010)": 0.293, "(110)": 0.408, "(101)": 0.414, "(011)": 0.356, "(111)": 0.405}}, "PBEsol": {"rho_lambda_1e-16_ohm_m2": {"along a": 15.8, "along b": 26.5, "along c": 17.6, "mean": 19.0}, "mean_speed_1e5_m_s": 8.47, "ballistic_conductance_1e15_S_m2": {"(001)": 0.406, "(100)": 0.426, "(010)": 0.304, "(110)": 0.423, "(101)": 0.426, "(011)": 0.366, "(111)": 0.418}}, "LAK": {"rho_lambda_1e-16_ohm_m2": {"along a": 17.1, "along b": 29.2, "along c": 18.8, "mean": 20.5}, "mean_speed_1e5_m_s": 9.05, "ballistic_conductance_1e15_S_m2": {"(001)": 0.378, "(100)": 0.394, "(010)": 0.279, "(110)": 0.389, "(101)": 0.394, "(011)": 0.34, "(111)": 0.387}}, "HSE06": {"rho_lambda_1e-16_ohm_m2": {"along a": 15.7, "along b": 26.4, "along c": 17.6, "mean": 18.9}, "mean_speed_1e5_m_s": 9.83, "ballistic_conductance_1e15_S_m2": {"(001)": 0.406, "(100)": 0.428, "(010)": 0.306, "(110)": 0.424, "(101)": 0.428, "(011)": 0.366, "(111)": 0.42}}, "r²SCAN with spin–orbit coupling": {"rho_lambda_1e-16_ohm_m2": {"along a": 16.3, "along b": 28.2, "along c": 18.1, "mean": 19.7}, "mean_speed_1e5_m_s": 8.45, "ballistic_conductance_1e15_S_m2": {"(001)": 0.392, "(100)": 0.41, "(010)": 0.287, "(110)": 0.406, "(101)": 0.411, "(011)": 0.352, "(111)": 0.403}}}, "at_0_K": {"Hall_coefficient_1e-10_m3_C": {"r²SCAN": {"equal_mean_free_paths": {"field along a": -2.99, "field along b": -1.55, "field along c": -3.94, "mean": -2.83}, "equal_relaxation_times": {"field along a": -3.28, "field along b": -0.312, "field along c": -2.69, "mean": -2.09}}}, "largest_change_of_a_component_with_finer_meshes_and_sheets_in_r²SCAN": {"equal_mean_free_paths": {"1e-10_m3_C": 0.005, "percent_of_the_largest_component": 0.1}, "equal_relaxation_times": {"1e-10_m3_C": 0.007, "percent_of_the_largest_component": 0.2}}}, "copper_calculated_likewise": {"Hall_coefficient_at_295_K_1e-10_m3_C": {"with_the_phonons'_scattering": {"r²SCAN": -0.399, "PBEsol": -0.389, "RPBE": -0.477}, "equal_mean_free_paths": {"r²SCAN": -0.357, "PBEsol": -0.358, "LAK": -0.35, "HSE06": -0.375}, "equal_relaxation_times": {"r²SCAN": -0.452, "PBEsol": -0.453, "LAK": -0.444, "HSE06": -0.472}}, "transverse_magnetoresistance_at_100_T_nm_percent": {"r²SCAN": 0.027, "PBEsol": 0.027, "LAK": 0.027, "HSE06": 0.028}}, "structure_in_r²SCAN": {"conventional_cell": {"lengths_A": [4.7614, 7.5499, 8.2487], "angles_deg": [90.0, 90.0, 90.0]}, "primitive_vectors_A": [[-2.3807, 3.775, 4.1243], [2.3807, -3.775, 4.1243], [2.3807, 3.775, -4.1243]], "fractional_sites": [["Sr", 0.2862, 0.0362, 0.25], ["Sr", 0.7138, 0.9638, 0.75], ["Au", 0.7054, 0.6637, 0.0416], ["Au", 0.1221, 0.6637, 0.4584], ["Au", 0.8779, 0.3363, 0.5416], ["Au", 0.2946, 0.3363, 0.9584]]}, "run_times": ["r²SCAN relaxation of the crystal, with a search for lower electronic states, in our DFT code (6 atoms): 730 s on 32 vCPUs (Intel Xeon).", "r²SCAN Fermi sheets at 295 K, with their orbits in a magnetic field, in our DFT code, in which at least one calculation stopped for want of memory: 69 s on 16 vCPUs (AMD EPYC).", "r²SCAN Fermi sheets at 295 K, with their orbits in a magnetic field, in our DFT code (6 atoms): 42 s on 16 vCPUs (AMD EPYC).", "r²SCAN Fermi sheets at 0 K, with their orbits in a magnetic field, in our DFT code, 2 runs (6 atoms): 60 to 162 s each on 16 vCPUs (Intel Xeon).", "PBEsol Fermi sheets at 295 K, with their orbits in a magnetic field, in our DFT code, in which at least one calculation stopped for want of memory: 52 s on 16 vCPUs (AMD EPYC).", "PBEsol Fermi sheets at 295 K, with their orbits in a magnetic field, in our DFT code (6 atoms): 50 s on 16 vCPUs (Intel Xeon).", "LAK Fermi sheets at 295 K, with their orbits in a magnetic field, in our DFT code (6 atoms): 489 s on 16 vCPUs (Intel Xeon).", "HSE06 Fermi sheets at 295 K, with their orbits in a magnetic field, in our DFT code, in which at least one calculation stopped for want of memory: 100 s on 16 vCPUs (AMD EPYC).", "HSE06 Fermi sheets at 295 K, with their orbits in a magnetic field, in our DFT code (6 atoms): 98 s on 16 vCPUs (Intel Xeon).", "r²SCAN with spin–orbit coupling Fermi sheets at 295 K, with their orbits in a magnetic field, in our DFT code, in which at least one calculation stopped for want of memory: 275 s on 16 vCPUs (Intel Xeon).", "r²SCAN with spin–orbit coupling Fermi sheets at 295 K, with their orbits in a magnetic field, in our DFT code (6 atoms): 149 s on 16 vCPUs (Intel Xeon).", "r²SCAN Fermi sheets at 295 K, for the sum over their triangles, in our DFT code (6 atoms): 119 s on 16 vCPUs (AMD EPYC).", "PBEsol Fermi sheets at 295 K, for the sum over their triangles, in our DFT code (6 atoms): 23 s on 16 vCPUs (AMD EPYC).", "HSE06 Fermi sheets at 295 K, for the sum over their triangles, in our DFT code (6 atoms): 163 s on 16 vCPUs (Intel Xeon).", "r²SCAN with spin–orbit coupling Fermi sheets at 295 K, for the sum over their triangles, in our DFT code (6 atoms): 127 s on 16 vCPUs (AMD EPYC)."]}